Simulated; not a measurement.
{"step": "SiClF3* → SiF3* + Cl*", "face": "NiSi₂(111)", "about": "Part of a network of reactions for the thermal atomic layer deposition of NiSi2 on itself. The slab was cut from the crystal at rev-vdW-DF2's lattice (a = 5.437 Å), and is 10.9 Å thick, with its lowest 50% of atoms held and Si outermost. In rev-vdW-DF2 it had the lowest surface energy of 18 endings of 9 low-index faces that aren't polar, each in its smallest cell, at chemical potentials midway between those of the film's equilibria with its two neighbouring solids. In rev-vdW-DF2's tests of this slab with Cl, CO and an adatom, a finer k-mesh than the energies' moved an energy of adsorption by up to 0.02 eV (2.5%), a wider cell (where the site was the same) by 0.009 eV (1.1%), and more held layers by 0.01 eV (1.2%), where the percentages are of those energies' mean size.", "method": "Plane-wave PAW DFT in our DFT code. rev-vdW-DF2 made the structures and vibrations, from starts that learned potentials proposed, and r²SCAN+rVV10, optB88-vdW and RPBE are single points on those structures. optB88-vdW is close kin to rev-vdW-DF2, so their agreement shows little, and RPBE has no dispersion, so it binds large fragments too weakly. A star marks what is adsorbed. Each fragment is alone in its cell on a clean face, where a film that grows is crowded and rough. Energies are electronic, with no zero-point energy unless they say so. The slab is Ni36Si72, with its lowest 54 atoms held, in a cell of 1.15 nm² by 30 Å, with a dipole correction. Its k-mesh is 2×2 shifted for structures and 3×3 shifted for energies, which are extrapolated from a Gaussian smearing of 0.2 eV. Each energy had a search for lower electronic states. rev-vdW-DF2's also tested for a magnet, and the other methods have spin only where it found one. Wavenumbers are with the slab held still, so by the reduced mass the stretch of a bond to one of its atoms is too low, by up to about half where that atom is much the lighter. Reactants and products are each at their lowest found, and apart, from runs that aren't among those timed here. For a metal complex that any cycle doses, a whole silane, H2, O2, O3 and N2O, that is only among the forms in which it lands from the gas. Free molecules and solids were relaxed in rev-vdW-DF2 too, in cells and meshes of their own, and each method has one cutoff for them and the slab. Atoms count as bonded within 1.22 times the sum of their covalent radii plus 0.1 Å, and hollows of different stacking aren't told apart.", "search": "The learned potential PET-MAD began 18 scans and 40 guesses with the bonds half made, and refined the lowest, which it also tried at 24 other places. Another learned potential climbed from 32 copies of the lowest tops. DFT tried 2 of the lowest paths, and a lower one may exist. Moves between sites and conformers are taken to be faster than the step. One calculator jumped between all these structures, which is the likely cause of any warning on its trajectory's energy.", "known_errors": ["Against 15 barriers of small molecules on Ru, Rh, Ir and NiAl, derived from measurements (three are those of functionals that match molecular beams, one of them RPBE), the mean absolute error was 0.41 eV (46% of the mean size) in rev-vdW-DF2, 0.50 (55%) in r²SCAN+rVV10, 0.35 (39%) in optB88-vdW and 0.16 (18%) in RPBE. On average rev-vdW-DF2 put the 7 from the gas 0.56 eV (77%) too low, the 5 splittings on the surface 0.29 eV (31%) too low and the 3 recombinations 0.28 eV (22%) too high. In rev-vdW-DF2, 29 differences between them of over 0.2 eV (0.87 on average) were 58% off, and 86% had the right sign. So rev-vdW-DF2 missed our pass mark (0.2 eV and 25%, with differences under 50% off and 85% right in sign). RPBE met it. Trends between faces are barely tested. No measured case had a halogen, a precursor or a large ligand, or was on Mo or a silicide.", "A random 162 steps were searched again on PET-MAD alone, about three times as hard and from another seed. In rev-vdW-DF2 its top was over 0.1 eV lower (about 14% of a typical barrier) in 24, and that much higher in 11. Only 10 of the lower ones were converged saddles that lead to the products, and those were at most 0.5 eV lower.", "As a test of the program alone, VASP made r²SCAN+rVV10 single points on the same structures for 1099 steps of smaller fragments without spin. Its barriers differed from our DFT code's by a mean 0.004 eV (0.6% of their mean size), and by at most 0.03."], "outcome": "The top is a saddle that was converged on DFT's forces, with a negative curvature along its mode. DFT relaxations from its two sides gave the structures before and after it. Those could stop at 0.05 eV/Å, so either may be a shelf and no true minimum.", "top_above_the_reactants_eV": {"rev-vdW-DF2": 0.71, "r²SCAN+rVV10": 0.81, "optB88-vdW": 0.7, "RPBE": 1.01, "range": "0.31 eV, 38% of their mean size (0.11 eV without RPBE)"}, "top_above_the_free_molecule_eV": {"rev-vdW-DF2": 0.45, "r²SCAN+rVV10": 0.52, "optB88-vdW": 0.35, "RPBE": 1.14, "range": "0.79 eV, 128% of their mean size (0.17 eV without RPBE)", "signs": "agree"}, "reaction_energy_eV": {"rev-vdW-DF2": -0.81, "r²SCAN+rVV10": -0.9, "optB88-vdW": -0.82, "RPBE": -0.63, "range": "0.27 eV, 34% of their mean size (0.09 eV without RPBE)", "signs": "agree"}, "rates": {"about": "By transition-state theory, at kT/h over the highest in free energy of the top and the two sides, with no tunnelling, diffusion or count of equivalent paths. Where two fragments meet, a constant is per site, and is to be multiplied by both coverages. The adsorbate's atoms vibrate harmonically on a rigid slab, with imaginary modes and those under 50 cm⁻¹ raised to that, which understates the entropy of what is loosely bound.", "°C": [200, 300, 400], "forward": {"rev-vdW-DF2_zero_point_change_to_the_top_eV": -0.04, "rev-vdW-DF2_prefactor_over_the_top_at_300_°C_per_s": "9.3e+11", "log10_rate_constant_per_s": {"rev-vdW-DF2": [4.8, 6.1, 7.0], "r²SCAN+rVV10": [3.7, 5.2, 6.2], "optB88-vdW": [4.9, 6.2, 7.0], "RPBE": [1.6, 3.4, 4.7], "range": [3.3, 2.8, 2.3], "range_without_RPBE": [1.2, 1.0, 0.8]}}, "backward": {"rev-vdW-DF2_zero_point_change_to_the_top_eV": -0.02, "rev-vdW-DF2_prefactor_over_the_top_at_300_°C_per_s": "2.0e+12", "log10_rate_constant_per_s": {"rev-vdW-DF2": [-3.6, -0.8, 1.1], "r²SCAN+rVV10": [-5.7, -2.5, -0.3], "optB88-vdW": [-3.7, -0.9, 1.1], "RPBE": [-5.0, -2.0, 0.2], "range": [2.1, 1.7, 1.4], "range_without_RPBE": [2.1, 1.7, 1.4]}}, "from_the_gas": {"about": "Of an ideal gas that is trapped at every collision, and then either leaves or takes this step, on 15 sites a nm².", "collisions_per_site_and_s_at_10_Pa": [7400.0, 6700.0, 6200.0], "log10_chance_per_collision": {"rev-vdW-DF2": [-8.7, -7.7, -6.9], "r²SCAN+rVV10": [-9.4, -8.3, -7.5], "optB88-vdW": [-7.7, -6.8, -6.2], "RPBE": [-16.0, -13.7, -12.1], "range": [8.3, 6.9, 5.9], "range_without_RPBE": [1.7, 1.5, 1.3]}}}, "in_rev-vdW-DF2": {"apart": {"SiClF3*": "no bond to the slab", "Cl*": "Cl to 1 Si", "SiF3*": "Si to 1 Si"}, "along_the_path": {"before": {"eV_against_the_top_on_the_structures_mesh": -0.73, "parting_Si2–Cl5_Å": 2.02, "bonded": "no bond to the slab"}, "top": {"eV_against_the_top_on_the_structures_mesh": 0.0, "parting_Si2–Cl5_Å": 2.29, "bonded": "Si to 1 Si"}, "after": {"eV_against_the_top_on_the_structures_mesh": -1.46, "parting_Si2–Cl5_Å": 4.07, "bonded": "Si to 1 Si; Cl to 1 Si"}}, "at_the_top": {"bonds_to_the_slab_Å": {"Si2–Si(s)": [2.51]}, "own_bonds_Å": {"F1–Si2": 1.62, "Si2–F3": 1.61, "Si2–F4": 1.63, "Si2–Cl5": 2.29}, "bader_charge_e": -0.41, "bader_charges_e": {"F1": -0.86, "Si2": 2.79, "F3": -0.83, "F4": -0.86, "Cl5": -0.65}, "work_function_eV": {"clean": 4.74, "with_it": 5.78}, "largest_move_of_a_slab_atom_Å": 0.11, "wavenumbers_cm-1": "129i 29 34 46 72 122 170 183 246 293 359 415 718 819 851", "structure_Å": "F1 0.00 0.00 2.49; Si2 1.27 1.00 2.57; F3 1.26 1.30 4.16; F4 2.72 0.26 2.57; Cl5 0.74 3.22 2.34; Si(s) 1.48 0.91 0.07"}}, "notes": ["SiClF3* is taken as it lands from the gas, with no full bond from its Si to the slab. A form with one may be much lower, and may be the one in which it lands on another face.", "In RPBE the reactant lies above the free molecule at this structure, so that method's rates here mean little."], "run_times": ["a search for a fragment's poses with the learned potential PET-MAD (113 atoms): 975 s on 16 vCPUs (Intel Xeon).", "a search for a step's saddles with the learned potential PET-MAD (113 atoms): 3,357 s on 16 vCPUs (AMD EPYC).", "rev-vdW-DF2 search for a saddle and its ends in our DFT code, with the learned potential PET-MAD choosing the steps, 2 runs (113 atoms): 446 to 1,589 s each on 16 vCPUs (AMD EPYC, Intel Xeon).", "rev-vdW-DF2 relaxation of a slab in our DFT code (108 atoms): 33 s on 16 vCPUs (AMD EPYC).", "rev-vdW-DF2 single point on a slab in our DFT code, with a search for lower electronic states, 3 runs (108 to 113 atoms): 26 to 335 s each on 16 vCPUs (AMD EPYC).", "r²SCAN+rVV10 single point on a slab in our DFT code, with a search for lower electronic states, 2 runs (108 to 113 atoms): 154 to 415 s each on 16 vCPUs (AMD EPYC, Intel Xeon).", "optB88-vdW single point on a slab in our DFT code, with a search for lower electronic states, 2 runs (108 to 113 atoms): 47 to 195 s each on 16 vCPUs (AMD EPYC, Intel Xeon).", "RPBE single point on a slab in our DFT code, with a search for lower electronic states, 2 runs (108 to 113 atoms): 34 to 101 s each on 16 vCPUs (AMD EPYC).", "searches for saddles and their ends with a learned potential, and not DFT (113 atoms): 7 s on one shared H100.", "rev-vdW-DF2 force constants of an adsorbate by finite differences in our DFT code (113 atoms): 582 s on 16 vCPUs (AMD EPYC)."]}